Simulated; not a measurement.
{"material": "HfO2 with Lu on 6.25% of the cation sites and compensating vacancies on 1.56% of the O sites, as a (111) film at 0% biaxial strain", "series": ["HfO2 with 2 X on cation sites and 1 anion vacancy, in a cell of 32 formula units, as a (111) film at 0% strain: the element X changes", "Fluorite oxides with 2 Lu on cation sites and 1 anion vacancy, in a cell of 32 formula units, as a (111) film at 0% strain: the host changes", "HfO2 with 2 Lu on cation sites and 1 anion vacancy, in a cell of 32 formula units, as a (111) film: the strain changes"], "method": "Plane-wave PAW DFT in our DFT code, with static nuclei, in a neutral periodic cell of 32 formula units, Hf30Lu2O63. Structures were searched with the learned potential PET-MAD, which also proposed the steps, and relaxed on r²SCAN+rVV10's forces at the k-point (¼, ¼, ¼). Values in r²SCAN, PBEsol and LDA are each relaxed again in that functional, on its own lattice, and HSE06's are single points on the r²SCAN+rVV10 structures. Energies, gaps and charges are taken on four k-points that include Γ, after a search for lower electronic states, which also tries spin in the main method, and in the others if the gap is narrow. A gap is between the last filled and the first empty level there, a defect's included. The smooth cutoff is centred at 570 eV, or 510 eV in HSE06. The film is a bulk cell with no surfaces, whose plane is held at this strain from the same composition's stress-free polar phase (positive is tensile). It can stretch and shear out of that plane. The polar phase's long axis is a, its polar and spacer layers alternate along b, and its polar axis is c. Space groups are those of the pure oxides. The starting state was tested for a plateau by relaxing its atoms further, towards 0.001 eV/Å, and then its cell if they moved, and any fall of over 0.5 meV per formula unit was kept. The reversed states and any minimum on a route weren't tested so. The cations are in one fixed quasi-random arrangement. Coordinations are Hoppe's effective ones, with their weighted bond lengths. The dopants' and vacancies' sites aren't searched again in the reversed state, so it can differ in energy. Uniform reversal is a climbing elastic band on which the rows of anions along c are held in step, as is the ions' net shift along a and b. The atoms are otherwise free. A barrier is its top over the starting state. That top wasn't tested for a second unstable direction, so a lower way may lie beside it. The polarisation is half the charge that a reversal moves along c, by Berry phases. Those phases, and the images' and the reversed state's energies, are at (¼, ¼, ¼). The steepest slope is the field along c at which the band's own path would run downhill throughout. Nothing is relaxed in a field, so it only estimates the intrinsic coercive field. Real films switch by nuclei and moving walls, at lower fields. The free path holds no atoms, and its barrier depends on the cell's size. It was searched with PET-MAD, on which its way between the saddles rests. The other methods have only the saddle that is highest in the main one.", "known_errors": ["The checks against measurements give mean differences, for r²SCAN+rVV10 unless another method is named. Our marks were set beforehand. A value's is in brackets, and changes between compositions or stresses have to be within 50% of their size, with 80% going the right way.", "The polarisation by the tetragonal route, against spontaneous ones inferred from Y-doped HfO2 films: 12% off on 3 values (mark 20%). This met our marks.", "That polarisation, against √3 times the remanent one of (111) HfO2 films with Ce, Y or Zr: 2.1 times as large on 5 values (mark 20%); the changes are 46% off; 2 of 2 go the right way. This missed our marks. A remanent value counts only the part of a film that is polar and switches.", "The steepest slope of a uniform reversal's energy against its polarisation, on the route where it's least, against the coercive fields along c of (111) HfO2 films with Ce, Y or Zr: 7.7 times as large on 5 values (mark 50%). This missed our marks. Films switch by nuclei and moving walls.", "Barriers have no measured values. Other dopants weren't checked, nor the effects of vacancies or strain.", "VASP's r²SCAN+rVV10 differs by 4% on 22 barriers (of 74 meV per formula unit on average).", "In undoped crystals, on 24 barriers (of 106 meV per formula unit on average), the differences from the RPA are 5% for r²SCAN+rVV10, 7% for r²SCAN, 5% for PBEsol, 9% for LDA and 12% for HSE06.", "The free path is searched twice, the second time harder, and the lower sound one is kept. ", "Our DFT code warns that the Berry phases' mesh is coarse, but 2×2×4 k-points changed 15 polarisations by 0.3% at most.", "Another quasi-random arrangement of the dopants changed 48 uniform barriers by 11% on average, and 37 meV per formula unit at most."], "starting_state": {"r²SCAN+rVV10": {"a_b_c_A": [5.234, 5.029, 5.074], "volume_per_cation_site_A3": 33.39, "by_element": {"Lu": {"coordination": 6.3, "bond_A": 2.215, "bader_charge_e": 2.21}, "Hf": {"coordination": 6.7, "bond_A": 2.129, "bader_charge_e": 2.73}, "O": {"coordination": 3.4, "bond_A": 2.132, "bader_charge_e": -1.37}}, "mean_anion_shifts_from_fluorite_A": {"tetragonal_along_a": 0.341, "polar_along_c": 0.273, "antipolar_along_c": 0.272}, "mean_stress_in_the_plane_GPa": 0.2}, "gap_eV": {"r²SCAN+rVV10": 3.81, "HSE06": 4.96}}, "uniform_reversal": {"by the tetragonal structure": {"motion": "The threefold oxygens go back through their fluorite sites, and the same layers end polar.", "barrier_meV_per_formula_unit": {"r²SCAN+rVV10": 67.9, "r²SCAN": 68.4, "PBEsol": 63.6, "LDA": 60.6, "HSE06": 64.5}, "polarisation_uC_per_cm2": {"r²SCAN+rVV10": 49.8, "r²SCAN": 48.0, "PBEsol": 50.1, "LDA": 52.3}, "steepest_slope_as_a_field_there_and_back_MV_per_cm": {"r²SCAN+rVV10": [15.2, 14.6], "r²SCAN": [15.0, 14.3], "PBEsol": [14.8, 14.3], "LDA": [14.3, 13.7]}, "reversed_state's_energy_meV_per_formula_unit": {"r²SCAN+rVV10": 11.5, "r²SCAN": 11.3, "PBEsol": 10.4, "LDA": 10.3}, "r²SCAN+rVV10": {"band": "It began as a straight one by the undistorted tetragonal structure, since a band by way of the relaxed tetragonal minimum was higher.", "polarisation_normal_to_the_film_uC_per_cm2": 29.0, "anions'_mean_travel_against_the_cations_A": 0.542, "effective_charge_of_an_anion_over_that_travel_e": -1.95, "images": {"charge_switched_uC_per_cm2": [0.0, 5.8, 12.1, 19.1, 26.4, 33.5, 48.6, 60.6, 68.6, 79.1, 87.1, 93.5, 99.6], "energy_meV_per_formula_unit": [0.0, 7.4, 26.0, 46.7, 59.4, 62.6, 59.5, 64.6, 67.8, 58.4, 37.3, 19.0, 11.5], "largest_force_left_eV_per_A": 0.08}}, "top": {"r²SCAN+rVV10": {"a_b_c_A": [5.205, 5.058, 5.056], "angles_deg": [89.8, 90.5, 90.1], "volume_per_cation_site_A3": 33.28, "by_element": {"Lu": {"coordination": 6.6, "bond_A": 2.222, "bader_charge_e": 2.21}, "Hf": {"coordination": 6.4, "bond_A": 2.128, "bader_charge_e": 2.73}, "O": {"coordination": 3.3, "bond_A": 2.133, "bader_charge_e": -1.37}}, "mean_anion_shifts_from_fluorite_A": {"tetragonal_along_a": 0.271, "polar_along_c": -0.092, "antipolar_along_c": -0.067}, "mean_stress_in_the_plane_GPa": -0.3}, "gap_eV": {"r²SCAN+rVV10": 4.27, "HSE06": 5.51}}}, "with the layers changing roles": {"motion": "The spacer layers turn polar as the polar ones turn into spacers. Halfway is the Pbcn structure, or the tetragonal one where the antipolar shift vanishes.", "barrier_meV_per_formula_unit": {"r²SCAN+rVV10": 67.2, "r²SCAN": 66.8, "PBEsol": 63.0, "LDA": 61.0, "HSE06": 63.5}, "polarisation_uC_per_cm2": {"r²SCAN+rVV10": 50.2, "r²SCAN": 48.0, "PBEsol": 50.0, "LDA": 52.2}, "steepest_slope_as_a_field_there_and_back_MV_per_cm": {"r²SCAN+rVV10": [15.2, 13.4], "r²SCAN": [14.9, 13.1], "PBEsol": [14.4, 12.5], "LDA": [14.3, 12.6]}, "reversed_state's_energy_meV_per_formula_unit": {"r²SCAN+rVV10": 13.2, "r²SCAN": 13.0, "PBEsol": 14.0, "LDA": 15.1}, "antipolar_shift_near_halfway_A": {"r²SCAN+rVV10": 0.03, "r²SCAN": 0.03, "PBEsol": 0.03, "LDA": 0.02}, "r²SCAN+rVV10": {"polarisation_normal_to_the_film_uC_per_cm2": 29.2, "anions'_mean_travel_against_the_cations_A": 0.546, "effective_charge_of_an_anion_over_that_travel_e": -1.95, "images": {"charge_switched_uC_per_cm2": [0.0, 3.2, 7.8, 13.2, 21.4, 33.8, 54.4, 67.9, 77.3, 83.5, 89.4, 94.7, 100.3], "energy_meV_per_formula_unit": [0.0, 2.3, 12.4, 29.1, 51.7, 62.6, 61.8, 67.2, 60.3, 47.7, 31.5, 18.9, 13.2], "largest_force_left_eV_per_A": 0.04}}, "top": {"r²SCAN+rVV10": {"a_b_c_A": [5.194, 5.065, 5.056], "angles_deg": [89.7, 90.6, 90.1], "volume_per_cation_site_A3": 33.25, "by_element": {"Lu": {"coordination": 6.7, "bond_A": 2.23, "bader_charge_e": 2.21}, "Hf": {"coordination": 6.4, "bond_A": 2.126, "bader_charge_e": 2.73}, "O": {"coordination": 3.3, "bond_A": 2.131, "bader_charge_e": -1.37}}, "mean_anion_shifts_from_fluorite_A": {"tetragonal_along_a": 0.272, "polar_along_c": -0.088, "antipolar_along_c": 0.083}, "mean_stress_in_the_plane_GPa": -1.0}, "gap_eV": {"r²SCAN+rVV10": 4.29, "HSE06": 5.48}}}, "across the cation planes": {"motion": "The threefold oxygens go on through a plane of cations, by the Pbcm structure. That moves charge the opposite way to the other two routes.", "barrier_meV_per_formula_unit": {"r²SCAN+rVV10": 169.9, "r²SCAN": 181.1, "PBEsol": 169.7, "LDA": 168.9, "HSE06": 195.7}, "polarisation_uC_per_cm2": {"r²SCAN+rVV10": 67.2, "r²SCAN": 68.3, "PBEsol": 67.0, "LDA": 66.9}, "steepest_slope_as_a_field_there_and_back_MV_per_cm": {"r²SCAN+rVV10": [19.6, 18.4], "r²SCAN": [19.9, 19.4], "PBEsol": [19.6, 18.9], "LDA": [20.5, 19.4]}, "reversed_state's_energy_meV_per_formula_unit": {"r²SCAN+rVV10": 2.5, "r²SCAN": 2.6, "PBEsol": 2.4, "LDA": 2.3}, "r²SCAN+rVV10": {"polarisation_normal_to_the_film_uC_per_cm2": 39.1, "anions'_mean_travel_against_the_cations_A": 0.701, "effective_charge_of_an_anion_over_that_travel_e": -2.03, "images": {"charge_switched_uC_per_cm2": [0.0, 6.7, 16.5, 29.6, 46.4, 65.6, 86.1, 103.8, 117.8, 127.7, 134.4], "energy_meV_per_formula_unit": [0.0, 9.1, 43.8, 95.7, 146.9, 169.7, 147.7, 96.2, 43.1, 11.4, 2.5], "largest_force_left_eV_per_A": 0.05}}, "top": {"r²SCAN+rVV10": {"a_b_c_A": [5.279, 4.98, 4.997], "angles_deg": [91.4, 90.3, 90.1], "volume_per_cation_site_A3": 32.82, "by_element": {"Lu": {"coordination": 5.9, "bond_A": 2.217, "bader_charge_e": 2.21}, "Hf": {"coordination": 6.1, "bond_A": 2.113, "bader_charge_e": 2.71}, "O": {"coordination": 3.1, "bond_A": 2.106, "bader_charge_e": -1.36}}, "mean_anion_shifts_from_fluorite_A": {"tetragonal_along_a": 0.353, "polar_along_c": 0.606, "antipolar_along_c": 0.606}, "mean_stress_in_the_plane_GPa": 1.3}, "gap_eV": {"r²SCAN+rVV10": 3.75, "HSE06": 4.8}}}}, "easiest_uniform_route": {"r²SCAN+rVV10": "with the layers changing roles or by the tetragonal structure (within 2 meV)", "r²SCAN": "with the layers changing roles or by the tetragonal structure (within 2 meV)", "PBEsol": "with the layers changing roles or by the tetragonal structure (within 2 meV)", "LDA": "by the tetragonal structure or with the layers changing roles (within 2 meV)", "HSE06": "with the layers changing roles or by the tetragonal structure (within 2 meV)"}, "lowest_free_path_found": {"search": "PET-MAD relaxed 14 paths, towards 3 reversed states. The one that was kept, by its r²SCAN+rVV10 top, began as the route across the cation planes, taken by single rows of oxygen. It has 10 high summits in PET-MAD, of which r²SCAN+rVV10 refined 1.", "barrier_meV_per_formula_unit": {"r²SCAN+rVV10": 48.0, "r²SCAN": 46.4, "PBEsol": 43.5, "LDA": 46.6, "HSE06": 43.6}, "PET-MAD": {"deepest_well_on_the_way_under_both_polar_states_meV_per_formula_unit": 11}, "r²SCAN+rVV10": {"barrier_eV_per_cell": 1.54, "barrier_over_the_lowest_uniform_one": 0.71, "rows_of_oxygen_at_the_top": {"under a fifth of the way": 7, "on their way": 1, "over four fifths of the way": 0}}, "top": {"r²SCAN+rVV10": {"a_b_c_A": [5.199, 5.067, 5.13], "angles_deg": [88.9, 89.8, 90.0], "volume_per_cation_site_A3": 33.77, "by_element": {"Lu": {"coordination": 6.3, "bond_A": 2.213, "bader_charge_e": 2.21}, "Hf": {"coordination": 6.6, "bond_A": 2.132, "bader_charge_e": 2.73}, "O": {"coordination": 3.4, "bond_A": 2.135, "bader_charge_e": -1.37}}, "mean_anion_shifts_from_fluorite_A": {"tetragonal_along_a": 0.311, "polar_along_c": 0.383, "antipolar_along_c": 0.381}, "mean_stress_in_the_plane_GPa": 2.9}, "gap_eV": {"r²SCAN+rVV10": 3.94, "HSE06": 5.07}}}, "changes": {"from": "HfO2 with Lu on 6.25% of the cation sites and compensating vacancies on 1.56% of the O sites, stress-free", "the barrier to uniform reversal by the tetragonal structure, in meV per formula unit": {"r²SCAN+rVV10": 2.0, "r²SCAN": 2.5, "PBEsol": 1.7, "LDA": -0.6, "HSE06": 3.8, "methods_agree_on_the_sign": "too close to tell"}, "the barrier to uniform reversal with the layers changing roles, in meV per formula unit": "Not compared, as the two cases' bands pass by different structures halfway.", "the barrier to uniform reversal across the cation planes, in meV per formula unit": {"r²SCAN+rVV10": 1.4, "r²SCAN": 0.5, "PBEsol": 0.5, "LDA": 2.2, "HSE06": -2.1, "methods_agree_on_the_sign": "no"}, "the barrier on the lowest free path found, in meV per formula unit": {"r²SCAN+rVV10": -5.7, "r²SCAN": -11.6, "PBEsol": -9.1, "LDA": -5.4, "methods_agree_on_the_sign": "yes"}, "the polarisation that reverses by the tetragonal structure, in μC/cm²": {"r²SCAN+rVV10": 0.1, "r²SCAN": -0.1, "PBEsol": 0.0, "LDA": 0.0, "methods_agree_on_the_sign": "too close to tell"}, "the polarisation that reverses across the cation planes, in μC/cm²": {"r²SCAN+rVV10": -0.1, "r²SCAN": 0.0, "PBEsol": 0.0, "LDA": 0.1, "methods_agree_on_the_sign": "too close to tell"}}, "r²SCAN+rVV10_structure_at_the_top_with_the_layers_changing_roles": {"cell_A": [[10.388, 0.071, -0.023], [-0.089, 10.129, -0.023], [-0.089, 0.071, 10.111]], "fractional_positions": {"Lu": "0.0011 0.9957 0.0260; 0.2394 0.5044 0.2786", "Hf": "0.0077 0.9977 0.5234; 0.9929 0.2523 0.2752; 0.9957 0.2562 0.7744; 0.0048 0.5002 0.0233; 0.0095 0.4936 0.5231; 0.9909 0.7512 0.2735; 0.9960 0.7519 0.7727; 0.2411 0.9944 0.2806; 0.2434 0.9923 0.7738; 0.2368 0.2324 0.0069; 0.2608 0.2522 0.5224; 0.2434 0.4997 0.7770; 0.2524 0.7554 0.0303; 0.2612 0.7517 0.5249; 0.5011 0.0120 0.0251; 0.5097 0.9986 0.5285; 0.5050 0.2464 0.2790; 0.4930 0.2614 0.7807; 0.5089 0.5181 0.0119; 0.5057 0.4993 0.5218; 0.4965 0.7547 0.2753; 0.4911 0.7623 0.7775; 0.7444 0.9982 0.2730; 0.7484 0.9926 0.7748; 0.7573 0.2470 0.0164; 0.7589 0.2495 0.5243; 0.7387 0.5004 0.2709; 0.7491 0.4968 0.7699; 0.7577 0.7517 0.0166; 0.7593 0.7501 0.5225", "O": "0.1561 0.1096 0.1359; 0.0908 0.1110 0.3782; 0.1674 0.1109 0.6263; 0.1060 0.1237 0.8825; 0.1090 0.3624 0.1425; 0.1408 0.3630 0.4038; 0.1064 0.3692 0.6503; 0.1415 0.3718 0.8947; 0.1490 0.6139 0.1224; 0.0910 0.6167 0.3849; 0.1637 0.6146 0.6319; 0.0927 0.6109 0.8767; 0.1079 0.8599 0.1533; 0.1471 0.8688 0.4033; 0.1045 0.8701 0.6495; 0.1451 0.8647 0.8945; 0.4000 0.1684 0.1249; 0.3462 0.1349 0.3828; 0.4196 0.1420 0.6333; 0.3499 0.1304 0.8793; 0.3977 0.3817 0.3835; 0.3549 0.3861 0.6473; 0.3879 0.3816 0.9146; 0.3990 0.6292 0.1357; 0.3488 0.6437 0.3876; 0.4162 0.6393 0.6339; 0.3484 0.6368 0.8845; 0.3522 0.8898 0.1470; 0.3994 0.8852 0.3986; 0.3569 0.8842 0.6495; 0.3935 0.8855 0.9011; 0.6476 0.1315 0.1415; 0.5974 0.1097 0.3864; 0.6680 0.1063 0.6294; 0.6001 0.1299 0.8882; 0.5722 0.3895 0.1507; 0.6494 0.3639 0.3926; 0.6034 0.3628 0.6433; 0.6424 0.3815 0.8968; 0.6508 0.6299 0.1347; 0.5911 0.6119 0.3802; 0.6642 0.6054 0.6244; 0.6043 0.6320 0.8806; 0.5951 0.8862 0.1518; 0.6485 0.8649 0.3962; 0.6069 0.8639 0.6490; 0.6402 0.8826 0.9036; 0.8960 0.1404 0.1368; 0.8440 0.1344 0.3850; 0.9167 0.1383 0.6312; 0.8485 0.1304 0.8815; 0.8423 0.3848 0.1439; 0.8954 0.3828 0.3964; 0.8564 0.3800 0.6486; 0.8942 0.3747 0.8990; 0.9031 0.6352 0.1304; 0.8386 0.6366 0.3776; 0.9121 0.6351 0.6292; 0.8478 0.6267 0.8841; 0.8469 0.8774 0.1500; 0.8976 0.8808 0.3981; 0.8555 0.8817 0.6460; 0.8885 0.8703 0.8931"}}, "run_times": ["tighter r²SCAN+rVV10 relaxations of the phases in our DFT code, 6 runs (95 atoms): 58 to 108 s each on 8 vCPUs (AMD EPYC, AMD EPYC 9755).", "one route's r²SCAN+rVV10 relaxations and elastic bands in our DFT code, with starts and steps from PET-MAD, 4 runs (95 atoms): 800 to 1,742 s each on 8 vCPUs (AMD EPYC 9755).", "a search for paths with PET-MAD, and its r²SCAN+rVV10 saddles in our DFT code, 2 runs (95 atoms): 1,079 to 1,853 s each on 16 vCPUs (AMD EPYC 9755).", "r²SCAN+rVV10 single points in our DFT code, with a search for lower electronic states and Bader charges (95 atoms): 2,792 s on 8 vCPUs (AMD EPYC 9755).", "the phases, bands and saddle relaxed again in r²SCAN, in our DFT code, with steps from PET-MAD (95 atoms): 2,772 s on 8 vCPUs (AMD EPYC 9755).", "tighter r²SCAN relaxations of the phases in our DFT code (95 atoms): 413 s on 8 vCPUs (AMD EPYC 9755).", "r²SCAN single points in our DFT code, with a search for lower electronic states (95 atoms): 1,345 s on 8 vCPUs (AMD EPYC 9755).", "the phases, bands and saddle relaxed again in PBEsol, in our DFT code, with steps from PET-MAD (95 atoms): 2,326 s on 8 vCPUs (AMD EPYC 9755).", "tighter PBEsol relaxations of the phases in our DFT code (95 atoms): 247 s on 8 vCPUs (AMD EPYC 9755).", "PBEsol single points in our DFT code, with a search for lower electronic states (95 atoms): 314 s on 8 vCPUs (AMD EPYC 9755).", "the phases, bands and saddle relaxed again in LDA, in our DFT code, with steps from PET-MAD (95 atoms): 1,824 s on 8 vCPUs (AMD EPYC 9755).", "tighter LDA relaxations of the phases in our DFT code (95 atoms): 310 s on 8 vCPUs (AMD EPYC 9755).", "LDA single points in our DFT code, with a search for lower electronic states (95 atoms): 258 s on 8 vCPUs (AMD EPYC 9755).", "HSE06 single points in our DFT code, with a search for lower electronic states (95 atoms): 84 s on one H100.", "r²SCAN+rVV10 single points in our DFT code, with a search for lower electronic states and Berry phases (95 atoms): 3,029 s on 8 vCPUs (AMD EPYC 9755).", "r²SCAN single points in our DFT code, with a search for lower electronic states and Berry phases (95 atoms): 3,130 s on 8 vCPUs (AMD EPYC 9755).", "PBEsol single points in our DFT code, with a search for lower electronic states and Berry phases (95 atoms): 771 s on 8 vCPUs (AMD EPYC 9755).", "LDA single points in our DFT code, with a search for lower electronic states and Berry phases (95 atoms): 722 s on 8 vCPUs (AMD EPYC 9755)."]}